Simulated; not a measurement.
{"formula": "C14H9BrN4O", "space_group": "C2/m", "property": "band gap", "method": {"name": "HSE06, without phonons or spin–orbit coupling, but for the values that name the coupling", "program": "dft", "known_error": ""}, "values": {"band_gap_eV": 3.64, "gap_type": "direct", "valence_top_at": "Γ", "conduction_bottom_at": "Γ", "least_direct_gap_eV": 3.64, "band_gap_with_spin_orbit_eV": 3.64}, "structure": {"cell": {"a": 15.066, "b": 6.282, "c": 13.146, "beta": 89.42}, "sites": [["C", "4i", 0.0006, 0, 0.1763], ["C", "4i", 0.0123, 0, 0.7184], ["C", "4i", 0.0722, 0, 0.8872], ["C", "4i", 0.0979, 0, 0.6781], ["C", "4i", 0.1591, 0, 0.8473], ["C", "4i", 0.1711, 0, 0.7418], ["C", "4i", 0.2338, 0, 0.9176], ["C", "4i", 0.2415, 0, 0.3259], ["C", "4i", 0.3037, 0, 0.1703], ["C", "4i", 0.3253, 0, 0.3681], ["C", "4i", 0.3287, 0, 0.9002], ["C", "4i", 0.364, 0, 0.9968], ["C", "4i", 0.3897, 0, 0.8142], ["C", "4i", 0.3982, 0, 0.3021], ["H", "4i", 0.0443, 0, 0.3316], ["H", "4i", 0.0677, 0, 0.1453], ["H", "4i", 0.0637, 0, 0.9691], ["H", "4i", 0.1084, 0, 0.5963], ["H", "4i", 0.1825, 0, 0.3739], ["H", "4i", 0.2377, 0, 0.7103], ["H", "4i", 0.4315, 0, 0.0227], ["H", "4i", 0.4599, 0, 0.8381], ["H", "4i", 0.4659, 0, 0.3297], ["O", "4i", 0.3727, 0, 0.7236], ["N", "4i", 0.2161, 0, 0.0169], ["N", "4i", 0.2297, 0, 0.2253], ["N", "4i", 0.2958, 0, 0.0635], ["N", "4i", 0.3871, 0, 0.2023], ["Br", "4i", 0.3418, 0, 0.5096]], "relaxed_in": "r²SCAN+rVV10", "starting_structure": "a measured one from the Crystallography Open Database"}, "ground_state": {"method": "r²SCAN+rVV10", "program": "dft", "energy_above_hull_meV_per_atom": 325, "band_gap_eV": 2.93, "magnetic_order": "none"}, "notes_on_the_results": {"notes": ["Spin–orbit coupling doesn't change the gap in r²SCAN on this structure, and so is taken not to change HSE06's."]}, "run_times": {"this_property": ["HSE06 single point with band energies (58 atoms, 24 k-points, bands at 3 k-points): 39 s on 32 vCPUs (Intel Xeon).", "r²SCAN single point, 2 runs (58 atoms): 9 s (16 k-points) and 16 s (72 k-points) on 16 vCPUs (AMD EPYC).", "r²SCAN single point with band energies, 2 runs (58 atoms, 16 k-points): 7 s (bands at 10 k-points) and 13 s (bands at 51 k-points) on 16 vCPUs (AMD EPYC).", "r²SCAN+SOC single point with band energies (58 atoms, 16 k-points, with a search for the band edges over many further k-points): 15 s on 16 vCPUs (AMD EPYC).", "Together these used 37 vCPU-minutes.", "Of these, the runs added for a study of the band edges with spin–orbit coupling (methods run: r²SCAN, r²SCAN+SOC) used 16 vCPU-minutes.", "A calculation may also rest on runs that weren't added for it."]}}